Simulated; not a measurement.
{"formula": "Th4PaO10", "space_group": "I4/m", "property": "refractive index and optical absorption", "method": {"name": "r²SCAN by independent particles, moved to HSE06's gap, without excitons, local fields, phonons or spin–orbit coupling", "program": "dft", "known_error": "We have no test on magnets, and in our tests on 54 other crystals with direct gaps over 1.2 eV, it missed the refractive index measured below the gap by 3% on average."}, "notes": ["Spin–orbit coupling, which is left out, splits a partly filled f shell, and may change the gap and this spectrum markedly.", "The onsets share the error of HSE06's gap. In our tests on four magnetic dioxides of actinides, HSE06 missed the measured gap by 0.3 eV on average.", "Coordinates of k are in the reciprocal axes of the conventional cell.", "The remaining notes are on the crystal's structure and ground state.", "Few compounds of Pa have been made, so a missing competing phase is likelier than usual.", "A partly filled 5f shell has several states in r²SCAN, and a calculation can end in one that is up to 0.1 eV per atom above the lowest, with another gap and another ranking of the magnetic orders.", "r²SCAN puts the filled 5f levels of protactinium too high and the empty ones too low, so the real gap may be much wider than r²SCAN's, as it was by 1.5 to 2 eV in our tests of three dioxides.", "With spin–orbit coupling a gap in r²SCAN is usually too narrow, so it needn't be nearer the real one than the gap without.", "r²SCAN can choose the wrong magnetic order, or give one to a crystal that really has none."], "caution": "Some of these results are doubtful; see the notes after them.", "values": {"refractive_index_at_long_wavelengths": 2.11, "electronic_permittivity": 4.44, "refractive_index_at_589_nm": 2.28, "refractive_index_at_589_nm_by_polarisation": {"across c": 2.2, "along c": 2.43}, "birefringence_at_long_wavelengths": 0.078, "birefringence_at_589_nm": 0.298, "abbe_number": null, "onset_of_direct_absorption_at_1_per_μm_eV": 2.26, "onset_above_band_gap_eV": 0.13, "onset_of_direct_absorption_at_10_per_μm_eV": 2.42, "direct_absorption_at_589_nm_per_μm": 0, "efficiency_of_an_ideal_solar_cell_0.5_μm_thick_by_direct_absorption_percent": 15.9}, "structure": {"cell": {"a": 8.828, "c": 5.583}, "sites": [["Th", "8h", 0.2007, 0.4, 0], ["Pa", "2a", 0, 0, 0], ["O", "4d", 0, 0.5, 0.25], ["O", "16i", 0.0995, 0.1983, 0.2477]], "relaxed_in": "r²SCAN", "starting_structure": "a calculated one from the Alexandria database"}, "ground_state": {"method": "r²SCAN", "program": "dft", "energy_above_hull_meV_per_atom": 8, "magnetic_order": "ferromagnetic", "kind_of_order_is_decided_in_this_method": false}, "notes_on_the_results": {"notes": ["Every transition is moved up by 1.65 eV, which makes the least direct gap 2.26 eV, as in HSE06. The band gap in HSE06 is 2.14 eV, and without phonons nothing is absorbed between the two.", "The transition across r²SCAN's least direct gap, at a point near k = (0.51, 0.11, 0.35), is weak: its Kane energy 2|p|²/m is 0.03 eV, as a mean over polarisations (0.01 across c and 0.08 along c). No transition at that point up to 3.0 eV higher has a mean Kane energy of 1 eV.", "Some polarisation reaches 1 per μm at 2.26 eV, and at 2.37 eV all of them do, a spread of 0.11 eV. By axis, it is first reached at 2.29 eV across c and 2.26 eV along c.", "Up to 9 eV, the mean ε₂, smoothed by 0.1 eV, has a peak of 1.4 at 2.4 eV.", "The mean index doesn't rise from 656 nm to 486, where it is 2.20 and 2.08, so it has no Abbe number.", "Sunlight (AM1.5G) offers 11.7 mA/cm² above the band gap of 2.14 eV, of which a film 500 nm thick on a mirror, with no reflection at its front, absorbs 9.5 by direct transitions. With only the radiative loss of a perfect absorber with that gap, a film's efficiency would be 15.9%. That is as uncertain as the absorption near the edge.", "The shift exceeds the gap that it corrects, so the strength of the absorption near the edge is uncertain. Where that absorption is strong, the index is uncertain too, even at long wavelengths. In a magnet one shift for all transitions is crude, and those within an ion's own shell, which colour many such crystals, are missing. Its magnetic order, with its orbitals, has less symmetry than the given structure, and so adds to any difference between polarisations. Domains, or warmth, would average that part out. With Pa, spin–orbit coupling could lower the edge by anything from almost nothing to about 1.2 eV, and no value from this spectrum is corrected for that. If p, d or f levels of Pa form a band edge, spin–orbit coupling mixes them, which can brighten a weak or forbidden transition, though not one that parity forbids, and can shrink the spread between polarisations. r²SCAN misplaces the f levels of Pa, so the transitions from or to them are unreliable.", "The order of its spins splits polarisations that the given structure makes alike, so the spread of the onsets is unsure, and the birefringence may owe something to that order.", "The remaining notes are on the crystal's structure and ground state.", "The ground state's moments on protactinium are the spins alone, without the orbital moments that spin–orbit coupling brings. The real moments on protactinium, and their order, may be quite different, or they may vanish.", "A distortion to a lower symmetry strains the crystal by up to 0.4% and shifts atoms by up to 0.03 Å, which is averaged out in the structure that is given."]}, "run_times": {"this_property": ["HSE06 single point with band energies, 2 runs (15 atoms, 36 k-points, bands at 8 k-points, spin-polarised): 8.2 to 8.5 min each on 16 vCPUs (Intel Xeon).", "PBEsol+U single point, 2 runs (15 atoms, 3×3×3 k-mesh, spin-polarised): 10 s to 7.7 min each on 4 vCPUs.", "PBEsol+U search for the lowest filling of the orbitals (15 atoms, 3×3×3 k-mesh, spin-polarised, light settings): 3.1 min on 4 vCPUs (Intel Xeon).", "r²SCAN single point with independent-particle optics, 2 runs (15 atoms, 210 k-points, spin-polarised): 2.3 min (1 k-point for the optics, 80 empty bands) and 45 min (107 empty bands, k·p interpolation between the k-points) on 16 vCPUs (Intel Xeon).", "Together these used 18 vCPU-hours."]}}